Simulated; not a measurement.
{"material": "amorphous Ta₀.₈La₀.₂O₂.₃ on Ge", "family": "amorphous insulators on silicon, germanium and other cubic channels", "design": {"channel": "Ge", "host": "Ta", "guest": "La", "share": 0.2, "nitrogen": 0}, "what": "band alignment of amorphous Ta₀.₈La₀.₂O₂.₃ and Ge(001), as the mean of 10 stacks", "method": "A stack is periodic, with two abrupt interfaces on Ge(001), and has no native oxide, interlayer, hydrogen or fixed charge. The insulator has just enough extra anions to take the electrons of the faces' cut bonds. The insulator was melted and quenched between the faces by the learned potential PET-MAD, with every mass set to 25 u, under restraints that keep the channel whole, its back bonds free of anions, the anions apart and the film unpolarised. Then r²SCAN relaxed it for up to about eight steps at one k-point, with the channel's inner planes held, and lined up the two sides by the potentials at their atoms. The insulator's edges are medians over 6 cells of the glass alone, which PET-MAD quenched and r²SCAN relaxed. They are from PBE0 with 1/ε∞ of exact exchange, in one snapshot of PET-MAD's zero-point and 300 K vibrations. The channel's edges are HSE06's at r²SCAN's lattice, with the valence edge raised as spin–orbit coupling raises r²SCAN's. The code is our DFT code, but for the channel's lattice and spin–orbit shift and the glass's ε∞, which are VASP's. The optical permittivity is from r²SCAN in VASP.", "check_against_measurements": {"summary": "This method failed its check, against internal photoemission from one group on 12 channels and photoemission from seven groups on silicon. Between channels, a change in the insulator's conduction edge over the channel's valence edge was 0.68 eV off (root mean square), where 0.5 was allowed and predicting no change gives 0.70. A change of insulator was 0.69 eV off for electrons, against 0.64, and 0.87 for holes, against 0.92. Without silica, both were about twice as far off as predicting no change. Against internal photoemission, the conduction edges of insulators other than silica lay 0.5 eV too low on silicon, on average, and 0.5 eV too high on germanium. Barriers for holes were 0.7 eV too high on average, and Al₂O₃'s and HfO₂'s on silicon 0.9 to 2.3 eV too high. Nine of the alloy channels weren't compared, SiGe among them. The channel's gap, which the barrier for electrons subtracts, is unchecked, as are the density, the permittivity and the bonds.", "properties": {}}, "caveats": ["The potential feels no long-range field, and it sets where the ions near the interface end up, and so the interface's dipole. Melting eight pairs again in r²SCAN moved their mean barriers by up to 0.7 eV, and the standard errors leave that out.", "A stack has a gap if r²SCAN gives it over 0.3 eV at its one k-point. The others are averaged in, and the mean is unsound if they are the majority.", "By our own rule, a cell is partly crystallised if its cations' strongest Bragg peak is over half a perfect crystal's. Glassy ones have 0.15 to 0.4 of it, and some lie between.", "The hybrid's gaps of these glasses can miss those of real films by about 2 eV either way. Silica's is 9.9 eV against a measured 8.9 (Afanas'ev and Stesmans, 2000)."], "percent_of_stacks_with_a_gap": 100.0, "channel_gap_ev": 0.618, "values": {"electron_barrier_ev": 2.191, "hole_barrier_ev": 2.88, "insulator_gap_ev": 5.689, "density_g_cm3": 6.934, "optical_permittivity": 3.995}, "standard_errors_of_sampling": {"electron_barrier_ev": 0.167, "hole_barrier_ev": 0.166, "insulator_gap_ev": 0.113, "density_g_cm3": 0.103, "optical_permittivity": 0.081}, "standard_deviation_between_stacks_ev": 0.493, "with_the_glass_edges_from": {"r2scan": {"electron_barrier_ev": 1.436, "hole_barrier_ev": 2.023}, "hse06": {"electron_barrier_ev": 1.83, "hole_barrier_ev": 2.693}, "dielectric_dependent_pbe0_at_rest": {"electron_barrier_ev": 2.206, "hole_barrier_ev": 3.09}}, "partly_crystallised_but_counted_with_the_rest": {"stacks": "0 of 10", "cells_of_the_glass": "0 of 6"}, "definitions": "The barrier for holes is the channel's valence edge less the insulator's, and that for electrons is the insulator's conduction edge less the channel's. By our own rule, the glass's valence edge passes over one filled level for every 20 anions, which in oxides usually puts it 0.2 to 0.7 eV under the highest, and with nitrogen can put it further. Its conduction edge passes over up to as many empty levels that are spread over fewer than ten atoms.", "run_times": ["r²SCAN and HSE06 on the channel's crystal in our DFT code (8 atoms): 44 s on 16 vCPUs (Intel Xeon).", "melt, quench and vibrations of the glass with PET-MAD, 6 runs (99 atoms): 1,501 to 2,446 s each on 4 vCPUs (AMD EPYC).", "r²SCAN relaxation of the glass in our DFT code, 6 runs (99 atoms): 170 to 598 s each on 16 vCPUs (AMD EPYC, Intel Xeon).", "levels of the glass in our DFT code, once with HSE06 and twice with dielectric-dependent PBE0, 6 runs (99 atoms): 294 to 474 s each on 16 vCPUs (AMD EPYC, Intel Xeon).", "melt and quench of the insulator on the channel with PET-MAD, 10 runs (223 atoms): 635 to 1,416 s each on 16 vCPUs (AMD EPYC, Intel Xeon).", "r²SCAN relaxation of the stack in our DFT code, 10 runs (223 atoms): 253 to 836 s each on 16 vCPUs (AMD EPYC, Intel Xeon)."]}